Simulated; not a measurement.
{"material": "amorphous SiO₂/largely crystalline HfO₂ with an oxide layer of 75% Dy and 25% Al", "family": "dipole layers between amorphous silica and largely crystalline hafnia", "design": {"dopant": "Dy", "codopant": "Al", "share": 25}, "added_cations_1e14_per_cm2": {"Al": 1.81, "Dy": 5.44}, "method": "Learned potentials made this structure. NEP89 quenched the two films, and PET-MAD relaxed them, and then, with every mass set to 25 u, melted the middle of the stack at 5000 K, held it at 3200 K for 4.5 ps, cooled it to 1400 K in 9 ps and then to 100 K, and relaxed it. r²SCAN in our DFT code at 500 eV (PAW, Γ point, dipole correction) then relaxed it for up to 12 steps, towards 0.12 eV/Å. Atoms tagged 0 stayed where the potentials put them, and those tagged 2 moved as one body. The undoped stacks' and crystalline oxides' values were calculated beforehand in our DFT code, with the same PAW files. A threshold shift is the vacuum step of a blank, which is the same stack with a layer of HfO₂, less this stack's. The learned potential is poor for open 4f shells, so it melted Y in place of Dy, and only the DFT relaxation tells the two apart. There Dy is trivalent, with its 4f electrons held in the core, so their levels are left out of the gap.", "check_against_measurements": "This method missed its check: for six elements, differences between mean shifts were 0.32 V off, where 0.25 was allowed and predicting no change gives 0.44. That supports a large change's direction, and not its size. The other quantities are unchecked. Measured with Al alone, in other stacks: +40 mV for each 10¹⁴/cm² (Suarez-Segovia et al., IEEE Electron Device Letters), and +0.12 V for 0.56 nm of its oxide (Zheng et al., IEEE Transactions on Electron Devices, 2022). Measured with Dy alone, in other stacks: about −0.25 V from a 1 nm cap, of which an unknown share reached the interface (Van Elshocht et al., Journal of Vacuum Science and Technology B 27, 209, 2009).", "limits": "There is no silicon channel, gate metal or fixed charge, and the layer was put at the interface by hand. The potentials have no explicit long-range electrostatics. PET-MAD's energies favour large dipoles more than r²SCAN's do, so it probably exaggerates differences between layers. The slab's free faces can set its gap. The melt's height is fixed by an assumed volume for each oxide, which the added thickness mostly repeats.", "note": "This is one small glass. Its step scatters from glass to glass by 0.6 to 1.2 V, depending on the layer, so only the mean of many is a prediction. A state's shares are as our DFT code divides it among the atoms, and another division would give other shares.", "caution": "Some of these results are doubtful; see the notes after them.", "zero_of_the_shifts": "The blank only adds HfO₂ to HfO₂, which should shift nothing, yet its vacuum step lies 0.26 ± 0.05 V from that of the stack with no layer, for an unknown cause. So the zero of these shifts is unsure by about that much, and those from the blank were mostly more negative than the measured ones.", "threshold_shift_of_all_cells_V": {"mean": -0.287, "standard_error": 0.082, "cells": 128, "mean_from_the_stack_with_no_layer": -0.023}, "r2SCAN": {"vacuum_step_hafnia_less_silica_eV": -2.25, "slab_gap_eV": 3.752, "highest_filled_state_shares": {"O": 0.95, "Si": 0.03, "Hf": 0.0, "Dy": 0.02, "Al": 0.0}, "lowest_empty_state_shares": {"O": 0.4, "Si": 0.0, "Hf": 0.59, "Dy": 0.01, "Al": 0.0}, "threshold_shift_V": 1.334, "largest_force_left_eV_per_angstrom": 0.048, "dopants": {"Al": {"effective_coordination_number": 3.88, "oxygen_bond_angstrom": 1.777, "share_of_its_oxygens_on_Si": 0.43, "share_of_its_oxygens_on_Hf": 0.29}, "Dy": {"effective_coordination_number": 4.82, "oxygen_bond_angstrom": 2.249, "share_of_its_oxygens_on_Si": 0.54, "share_of_its_oxygens_on_Hf": 0.61}}, "Si_O_Si_bridges": 38, "oxygens_on_one_Si": 20, "O_O_bonds": 0}, "structure_from_the_learned_potentials": {"cell_angstrom": [10.5, 10.5, 30.0], "elements": "O O O O O O O O O O Si O O Si O Si O Si Si Si O O Si O Si Si O O O O O O O O O Si Si Si Si O O O O Si Si Si Si O O O O O O Si O Si Si Si O Si Si O O O Si O O O O O O O O O Hf O O Hf O O O O Hf Hf O Hf Hf O O O O O O O Hf Hf Hf O O O Hf O O O O Hf O O O O O Hf Hf O O O O Hf O O O Hf Hf O O Hf Hf O O O Hf O Hf O O Hf Hf O Hf O Hf O O O Dy O O Dy O Dy O Al O O O Dy Al O Dy O O O O Dy", "tags": "11111101011001100110110011000111111010000000110010101101010001010100000021221212222211112112111112211221111222121222221121212211222221111121221111111111111111111111", "positions_angstrom": [[3.49, 6.375, 13.232], [1.39, 7.223, 15.198], [9.184, 9.781, 11.085], [1.016, 0.531, 10.646], [9.996, 5.164, 11.439], [0.558, 4.969, 13.766], [4.453, 9.65, 7.191], [5.755, 8.347, 17.606], [8.537, 1.467, 6.742], [8.492, 7.206, 11.066], [3.649, 5.183, 12.197], [7.376, 3.233, 5.429], [0.946, 4.693, 7.431], [4.911, 9.666, 17.115], [5.736, 0.161, 11.045], [6.876, 3.673, 9.353], [5.668, 2.308, 6.954], [5.757, 9.295, 11.955], [1.55, 2.089, 10.777], [7.638, 4.477, 6.47], [7.57, 4.722, 10.398], [6.963, 2.122, 9.856], [7.037, 1.801, 6.215], [3.736, 7.984, 9.25], [1.551, 1.0, 15.616], [10.262, 10.25, 9.989], [4.227, 7.091, 6.843], [0.634, 2.072, 7.023], [2.06, 8.692, 7.324], [9.565, 8.398, 13.344], [4.514, 3.936, 12.88], [4.331, 5.728, 10.82], [5.43, 7.485, 14.942], [0.556, 2.843, 11.872], [6.808, 5.072, 14.589], [10.15, 5.696, 7.455], [6.488, 6.468, 15.443], [1.544, 3.213, 7.76], [5.978, 0.838, 9.602], [6.539, 0.26, 5.838], [0.088, 8.867, 9.157], [5.784, 6.479, 8.82], [7.687, 3.846, 7.968], [4.573, 2.698, 8.08], [1.136, 5.587, 15.167], [4.814, 7.012, 10.006], [0.469, 8.68, 7.575], [9.09, 5.178, 6.33], [5.524, 7.995, 11.055], [5.279, 3.87, 8.995], [4.573, 9.628, 13.012], [10.352, 9.984, 6.799], [3.029, 1.97, 11.348], [8.675, 8.544, 12.025], [9.738, 0.863, 8.93], [0.686, 4.431, 12.227], [5.798, 6.813, 7.213], [8.877, 5.74, 10.448], [4.536, 1.378, 9.036], [9.944, 0.983, 7.329], [3.575, 8.362, 7.661], [7.213, 9.056, 12.607], [6.461, 5.6, 6.384], [5.686, 0.303, 16.307], [6.073, 9.755, 7.054], [8.006, 7.011, 15.725], [9.519, 5.755, 8.948], [6.605, 8.215, 6.902], [3.15, 3.108, 7.42], [6.627, 10.364, 8.47], [1.504, 2.949, 9.348], [10.481, 7.232, 7.058], [4.64, 1.381, 22.753], [9.154, 3.049, 19.353], [1.138, 8.102, 24.143], [1.136, 9.356, 22.56], [0.032, 5.045, 16.31], [6.387, 5.518, 23.042], [3.046, 2.388, 20.581], [1.14, 6.63, 22.755], [6.386, 4.143, 24.513], [8.134, 9.358, 22.56], [9.888, 5.519, 23.043], [4.64, 2.85, 24.144], [1.015, 2.126, 18.716], [4.858, 9.41, 20.444], [0.944, 9.302, 20.46], [9.825, 5.256, 20.836], [8.137, 6.633, 22.753], [8.406, 0.462, 15.697], [0.759, 10.052, 15.836], [1.141, 4.105, 22.563], [2.781, 7.009, 17.457], [9.574, 8.195, 20.218], [10.088, 6.613, 19.163], [2.884, 6.253, 19.215], [1.615, 8.501, 17.018], [2.89, 1.703, 24.57], [2.888, 4.144, 24.521], [2.886, 10.246, 20.804], [4.503, 3.8, 20.477], [9.883, 1.704, 24.57], [2.89, 6.954, 24.571], [3.652, 3.085, 18.278], [2.362, 1.045, 14.251], [1.78, 3.47, 17.102], [6.301, 5.402, 20.905], [6.387, 9.394, 24.518], [8.138, 1.386, 22.744], [4.638, 6.633, 22.751], [0.471, 2.231, 16.013], [9.886, 0.268, 23.044], [2.792, 1.147, 18.933], [6.387, 6.952, 24.57], [9.888, 6.954, 24.569], [4.644, 9.357, 22.558], [4.635, 4.106, 22.562], [2.888, 0.268, 23.043], [4.309, 7.584, 19.849], [9.986, 0.145, 20.934], [1.137, 1.381, 22.76], [6.085, 6.841, 18.89], [4.64, 8.102, 24.142], [8.41, 10.408, 18.577], [2.888, 9.395, 24.512], [8.138, 2.852, 24.139], [5.471, 3.728, 17.492], [6.376, 0.179, 20.936], [8.138, 4.11, 22.557], [6.392, 1.701, 24.567], [8.137, 8.103, 24.144], [9.886, 4.146, 24.514], [6.39, 0.266, 23.042], [2.938, 5.095, 20.925], [8.152, 5.769, 18.78], [7.956, 4.27, 20.327], [8.15, 9.72, 20.336], [4.696, 5.237, 18.858], [1.138, 2.854, 24.147], [2.394, 4.693, 15.689], [2.889, 5.516, 23.047], [9.883, 9.395, 24.515], [6.254, 3.212, 19.518], [7.354, 2.841, 16.743], [0.861, 3.518, 20.401], [4.461, 10.361, 18.612], [3.518, 9.263, 16.332], [9.204, 8.939, 15.355], [1.26, 4.909, 18.702], [8.444, 4.887, 16.425], [6.192, 2.083, 14.096], [6.889, 1.343, 15.568], [1.549, 9.888, 18.615], [10.289, 7.753, 17.497], [2.602, 1.414, 16.83], [3.531, 8.12, 14.307], [5.637, 3.77, 14.242], [6.71, 8.273, 20.152], [4.086, 1.422, 13.025], [2.167, 4.771, 11.7], [1.39, 7.386, 19.948], [4.777, 3.535, 15.748], [6.244, 5.668, 16.958], [9.29, 1.537, 17.653]]}, "structure_after_r2SCAN": {"cell_angstrom": [10.5, 10.5, 30.0], "elements": "O O O O O O O O O O Si O O Si O Si O Si Si Si O O Si O Si Si O O O O O O O O O Si Si Si Si O O O O Si Si Si Si O O O O O O Si O Si Si Si O Si Si O O O Si O O O O O O O O O Hf O O Hf O O O O Hf Hf O Hf Hf O O O O O O O Hf Hf Hf O O O Hf O O O O Hf O O O O O Hf Hf O O O O Hf O O O Hf Hf O O Hf Hf O O O Hf O Hf O O Hf Hf O Hf O Hf O O O Dy O O Dy O Dy O Al O O O Dy Al O Dy O O O O Dy", "tags": "11111101011001100110110011000111111010000000110010101101010001010100000021221212222211112112111112211221111222121222221121212211222221111121221111111111111111111111", "positions_angstrom": [[3.417, 6.219, 13.207], [1.383, 7.129, 15.068], [9.182, 9.783, 11.075], [1.048, 0.482, 10.608], [9.974, 5.108, 11.404], [0.554, 4.866, 13.685], [4.453, 9.65, 7.191], [5.743, 8.208, 17.422], [8.537, 1.467, 6.742], [8.496, 7.195, 11.038], [3.621, 5.089, 12.113], [7.376, 3.233, 5.429], [0.946, 4.693, 7.431], [4.921, 9.538, 16.934], [5.75, 0.134, 11.035], [6.876, 3.673, 9.353], [5.668, 2.308, 6.954], [5.794, 9.257, 11.92], [1.556, 2.043, 10.738], [7.638, 4.477, 6.47], [7.55, 4.73, 10.396], [6.96, 2.122, 9.866], [7.037, 1.801, 6.215], [3.736, 7.984, 9.25], [1.545, 0.853, 15.432], [10.262, 10.244, 9.976], [4.227, 7.091, 6.843], [0.634, 2.072, 7.023], [2.06, 8.692, 7.324], [9.583, 8.343, 13.298], [4.52, 3.847, 12.74], [4.292, 5.716, 10.776], [5.434, 7.384, 14.761], [0.535, 2.762, 11.831], [6.804, 4.959, 14.425], [10.15, 5.696, 7.455], [6.472, 6.353, 15.275], [1.544, 3.213, 7.76], [5.978, 0.838, 9.602], [6.539, 0.26, 5.838], [0.088, 8.867, 9.157], [5.784, 6.479, 8.82], [7.687, 3.846, 7.968], [4.573, 2.698, 8.08], [1.146, 5.496, 15.059], [4.805, 6.999, 9.99], [0.469, 8.68, 7.575], [9.09, 5.178, 6.33], [5.55, 7.946, 11.05], [5.279, 3.87, 8.995], [4.597, 9.572, 12.963], [10.352, 9.984, 6.799], [3.037, 1.934, 11.294], [8.692, 8.524, 11.988], [9.738, 0.863, 8.93], [0.67, 4.35, 12.143], [5.798, 6.813, 7.213], [8.865, 5.726, 10.431], [4.536, 1.378, 9.036], [9.944, 0.983, 7.329], [3.575, 8.362, 7.661], [7.238, 9.036, 12.594], [6.461, 5.6, 6.384], [5.714, 0.172, 16.137], [6.073, 9.755, 7.054], [7.988, 6.884, 15.584], [9.519, 5.755, 8.948], [6.605, 8.215, 6.902], [3.15, 3.108, 7.42], [6.627, 10.364, 8.47], [1.504, 2.949, 9.348], [10.481, 7.232, 7.058], [4.64, 1.217, 22.539], [9.159, 2.891, 19.169], [1.138, 7.938, 23.929], [1.135, 9.192, 22.346], [0.036, 4.964, 16.199], [6.387, 5.354, 22.828], [3.025, 2.23, 20.392], [1.14, 6.467, 22.541], [6.386, 3.979, 24.299], [8.134, 9.194, 22.346], [9.887, 5.356, 22.829], [4.64, 2.687, 23.93], [1.006, 1.973, 18.514], [4.864, 9.256, 20.238], [0.93, 9.135, 20.258], [9.824, 5.109, 20.63], [8.137, 6.47, 22.539], [8.426, 0.378, 15.544], [0.73, 9.939, 15.711], [1.141, 3.941, 22.349], [2.799, 6.896, 17.289], [9.564, 8.037, 20.003], [10.085, 6.464, 18.94], [2.879, 6.117, 19.029], [1.617, 8.366, 16.83], [2.889, 1.539, 24.356], [2.887, 3.98, 24.307], [2.884, 10.09, 20.607], [4.482, 3.633, 20.258], [9.883, 1.54, 24.356], [2.889, 6.791, 24.357], [3.671, 2.908, 18.105], [2.352, 0.832, 14.07], [1.82, 3.317, 16.923], [6.31, 5.266, 20.686], [6.387, 9.231, 24.304], [8.138, 1.222, 22.53], [4.638, 6.469, 22.537], [0.498, 2.113, 15.812], [9.885, 0.104, 22.83], [2.772, 0.983, 18.747], [6.386, 6.788, 24.356], [9.887, 6.79, 24.355], [4.644, 9.193, 22.344], [4.635, 3.942, 22.348], [2.887, 0.105, 22.829], [4.313, 7.426, 19.675], [9.98, -0.012, 20.732], [1.137, 1.217, 22.546], [6.071, 6.685, 18.703], [4.639, 7.938, 23.928], [8.485, 10.224, 18.344], [2.888, 9.231, 24.298], [8.137, 2.688, 23.925], [5.472, 3.588, 17.294], [6.383, 0.028, 20.722], [8.138, 3.946, 22.343], [6.392, 1.537, 24.353], [8.137, 7.939, 23.93], [9.886, 3.982, 24.3], [6.39, 0.102, 22.828], [2.931, 4.926, 20.724], [8.161, 5.6, 18.55], [7.964, 4.126, 20.11], [8.158, 9.572, 20.106], [4.667, 5.084, 18.653], [1.138, 2.69, 23.933], [2.407, 4.603, 15.571], [2.888, 5.352, 22.833], [9.882, 9.232, 24.301], [6.254, 3.076, 19.312], [7.36, 2.724, 16.552], [0.865, 3.381, 20.191], [4.464, 10.225, 18.424], [3.519, 9.149, 16.167], [9.172, 8.833, 15.296], [1.291, 4.755, 18.517], [8.442, 4.763, 16.208], [6.223, 1.976, 13.927], [6.906, 1.232, 15.39], [1.534, 9.742, 18.438], [10.278, 7.636, 17.317], [2.611, 1.264, 16.64], [3.531, 8.039, 14.14], [5.65, 3.65, 14.072], [6.712, 8.133, 19.93], [4.108, 1.321, 12.927], [2.144, 4.683, 11.595], [1.376, 7.226, 19.768], [4.763, 3.377, 15.562], [6.21, 5.541, 16.774], [9.325, 1.407, 17.445]]}, "notes_on_the_results": {"known_limit": "Where our DFT code holds a lanthanide's 4f shell in the core, it uses pslibrary's PAW files with an added f projector. That projector was set by agreement with VASP, so a repeat in VASP isn't wholly independent. "}, "run_times": ["melt and quench of 2 cells with the learned potential PET-MAD, 64 runs (164 atoms): 2,226 to 5,604 s each on 4 vCPUs (AMD EPYC, Intel Xeon).", "r²SCAN relaxation in our DFT code, 128 runs (164 atoms): 126 to 999 s each on 16 vCPUs (AMD EPYC, Intel Xeon).", "HSE06 single point in our DFT code, 4 runs (164 atoms): 630 to 1,630 s each on 16 vCPUs (AMD EPYC, Intel Xeon)."]}